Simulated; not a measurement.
{"formula": "Ca2SnSe4", "space_group": "Pnma", "property": "band gap under pressure", "method": {"name": "r²SCAN+rVV10, from cells of slightly less and more volume with the shape and atoms relaxed, at 0 K", "program": "dft", "known_error": "In our tests of r²SCAN on nine mostly stiff crystals without moments, the gap's dE/d ln V was on average 1.0 eV from the measured one and its dE/dP 7 meV per GPa, though a soft crystal's error per GPa can be many times that."}, "notes": ["The slopes leave out spin–orbit coupling, which can change them.", "The remaining notes are on the crystal's structure and ground state.", "The gap in r²SCAN+rVV10 is typically 20 to 30% too narrow, by our tests.", "With spin–orbit coupling a gap in r²SCAN+rVV10 is usually too narrow, so it needn't be nearer the real one than the gap without."], "caution": "Some of these results are doubtful; see the notes after them.", "values": {"gap_slope_with_pressure_meV_per_GPa": -30.4, "gap_slope_with_log_volume_eV": 1.12, "least_direct_gap_slope_with_log_volume_eV": 0.27, "hydrostatic_bulk_modulus_GPa": 36.7}, "structure": {"cell": {"a": 14.447, "b": 8.51, "c": 6.826}, "sites": [["Ca", "4a", 0, 0, 0], ["Ca", "4c", 0.2292, 0.25, 0.4889], ["Sn", "4c", 0.4084, 0.25, 0.9095], ["Se", "4c", 0.0688, 0.25, 0.7446], ["Se", "4c", 0.4072, 0.25, 0.2755], ["Se", "8d", 0.1709, 0.519, 0.2432]], "relaxed_in": "r²SCAN+rVV10", "starting_structure": "a guess, made by putting other elements into another crystal's structure, and relaxing or resizing it with learned potentials"}, "ground_state": {"method": "r²SCAN+rVV10", "program": "dft", "energy_above_hull_meV_per_atom": 37, "band_gap_eV": 2.09, "band_gap_with_spin_orbit_eV": 1.98, "magnetic_order": "none"}, "notes_on_the_results": {"notes": ["With 2% less and more volume (steps of 0.02 in ln V), and the shape and atoms relaxed, the pressure changes by +0.76 and −0.71 GPa, which is a bulk modulus of 36.7 GPa. Each 1% of volume changes a by 0.48%, b by 0.34% and c by 0.19%.", "The r²SCAN+rVV10 gap changes by −24 meV when squeezed and by +21 meV when stretched, so dE/d ln V is 1.12 eV and dE/dP is −30.4 meV per GPa.", "The least direct gap changes by −7 meV when squeezed and by +3 meV when stretched, so its dE/d ln V is 0.27 eV and its dE/dP is −7.4 meV per GPa. The two sides differ, so that slope is rough.", "A slope of under 1 eV in the volume is within the method's error, so even its sign is unsure.", "The remaining notes are on the crystal's structure and ground state.", "The ground state's band edges weren't searched for again with spin–orbit coupling, so its gap with that may be too wide."]}, "run_times": {"this_property": ["r²SCAN+rVV10 relaxation in a fixed cell, 6 runs (28 atoms, 48 k-points): from 50 s to 76 s (both of those: 3 steps) on 16 vCPUs (Intel Xeon), summing to 6.3 min.", "r²SCAN+rVV10 single point with band energies, 3 runs (28 atoms, 12 k-points, bands at 35 k-points): 32 to 44 s each on 16 vCPUs (Intel Xeon), summing to 1.9 min.", "Together these used 2.2 vCPU-hours."]}}